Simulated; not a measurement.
{"formula": "NiPt8Au2", "space_group": "C2/m", "property": "Bader charges", "method": {"name": "r²SCAN, with Bader's analysis of the density", "program": "our DFT code", "known_error": "In our tests on over 100 crystals, our DFT code's and VASP's mean charges of an element differed by 0.01 e in the median, and by about 0.3 e at most, in perchlorates, where our DFT code's match a calculation with all the electrons."}, "notes": ["A Bader charge is not an oxidation state: in a salt it's usually smaller, and in an alloy it also counts how the atoms share the space.", "Our own script averages the atoms' charges, and gives any maximum of the density on a bond between two like atoms of a non-metal or metalloid to those atoms.", "Electrons between the atoms, as in an electride, count as an atom's unless the density has a maximum there.", "The values leave out spin–orbit coupling.", "The remaining notes are on the crystal's structure and ground state.", "r²SCAN can give a metal moments that are too large, or that the real one lacks, and can choose the wrong order."], "values": {"mean_charges_e": {"Ni": 0.64, "Pt": -0.08, "Au": 0.02}, "mean_basin_volumes_Å3": {"Ni": 9.8, "Pt": 15.9, "Au": 15.9}}, "structure": {"cell": {"a": 14.354, "b": 3.905, "c": 6.262, "beta": 105.35}, "sites": [["Ni", "2a", 0, 0, 0], ["Pt", "4i", 0.0858, 0, 0.4332], ["Pt", "4i", 0.1787, 0, 0.9114], ["Pt", "4i", 0.3722, 0, 0.8334], ["Pt", "4i", 0.4543, 0, 0.2752], ["Au", "4i", 0.2743, 0, 0.3644]], "relaxed_in": "r²SCAN", "starting_structure": "a calculated one from the Alexandria database"}, "ground_state": {"method": "r²SCAN", "program": "our DFT code", "energy_above_hull_meV_per_atom": 40, "magnetic_order": "ferromagnetic"}, "run_times": {"this_property": ["Our DFT code, r²SCAN single point with Bader charges (11 atoms, 640 k-points, spin-polarised): 74 s on 16 vCPUs (AMD EPYC)."]}}